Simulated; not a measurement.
{"formula": "La12Co6Ge", "space_group": "Im-3", "property": "magnetocrystalline anisotropy and orbital moments", "method": {"name": "r²SCAN with spin–orbit coupling, in the projected form, by second variation, summed by tetrahedra", "program": "dft", "known_error": "On 20 ferromagnetic metals in our tests, given their measured structures and orders, it had the measured easy direction for 16 and the anisotropy constant within a factor of two for 10, but another order can reverse its sign. r²SCAN has no unique form for spins that can tilt. On 60 random magnets with small cells, in the DFT code but with smearing, older PAW data and coarser k-meshes, the spin–orbit part in its multicollinear form, which we trust less, differed from the projected form's by a median of 21%, and had the other sign for 6. In the projected form, second variation came within 10% of self-consistent runs for 56 of the 58 of those that had both."}, "notes": ["In the calculated order, spins are parallel out to 2.27 Å, and opposed in 2/3 of the Co–Co pairs at 4.09 Å. The real crystal's pattern can be another.", "The anisotropy is for 0 K, and includes the dipolar energy. We haven't tested the orbital moments against measurements.", "The remaining notes are on the crystal's structure and ground state.", "r²SCAN puts the magnetic metals Cr, Fe and Co too low in energy beside many of their compounds, so one that has been made can seem unstable, most of all where that element is among its competing phases.", "r²SCAN can give a metal moments that are too large, or that the real one lacks, and can choose the wrong order."], "caution": "The crystal's structure or ground state is in some doubt; see the notes after the results.", "structure": {"cell": {"a": 10.121}, "sites": [["La", "24g", 0, 0.1901, 0.3073], ["Co", "12e", 0.1122, 0, 0.5], ["Ge", "2a", 0, 0, 0]], "relaxed_in": "r²SCAN", "starting_structure": "a calculated one from the Alexandria database"}, "values": {"anisotropy_constant_MJ_per_m3": 0.028, "anisotropy_energy_meV_per_magnetic_atom": 0.015, "easy_axis": "b", "hard_axis": "a", "direction_is_clear_of_the_k_point_error": false, "orbital_moments_μB": {"spins along b": {"La": -0.005, "Co": 0.042}, "spins along c": {"La": -0.004, "Co": 0.044}}}, "ground_state": {"method": "r²SCAN", "program": "dft", "energy_above_hull_meV_per_atom": 93, "magnetic_order": "ferrimagnetic", "kind_of_order_is_decided_in_this_method": false}, "notes_on_the_results": {"notes": ["Spin–orbit coupling is added to the collinear state by second variation. In r²SCAN the spin moments within atomic spheres are La 0.00 and −0.08; Co 0.93, 0.86 and −0.96 μB.", "The easiest direction comes out as b. Spins along c cost 0.0151 meV per magnetic atom more, and along a, the hardest, 0.0323. The barrier between the first two is K = 0.0281 MJ/m³, to within about 0.0217 from the k-points and how they are summed. K is too near its error, so which direction is easier isn't settled. The order has less symmetry than the crystal, and these directions are for one of its domains.", "In meV per magnetic atom, the energy along c less that along b is made of +0.0385 from spin–orbit coupling in second variation with smearing, −0.0234 from removing the smearing and +0.0001 from the dipolar fields between the atoms (without a sample's shape). Half the change in each element's spin–orbit energy is La +0.0270, Co +0.0112, Ge −0.0004. That splits what two elements cause together equally between them, and would add up to the first part if second order were exact. The shares leave out what removing the smearing adds, so they are at best a rough guide to which element causes the anisotropy.", "Orbital moments are means over a site's atoms, projected on orthogonalised (Löwdin) atomic orbitals, in second variation, and positive where parallel to the atom's spin.", "The dipolar part is summed over the spin density of the run without spin–orbit coupling. It leaves out each atom's field on itself, taking an atom to be all the points that lie nearest to it. With touching spheres as the atoms, it would be +0.0006 meV per magnetic atom, in place of +0.0001.", "In its projected form, r²SCAN sees the spin density only along the direction that is being tested, so a tilt of the spins away from that direction has no exchange field.", "The finest k-mesh has 1,000 points. The directions' energies are summed on it by tetrahedra, which have no smearing but converge more slowly with the k-mesh. The density, the spin and orbital moments and the elements' shares have a Gaussian smearing of 0.1 eV. The PAW data and the cutoff, of 561 eV, are the defaults of the DFT code.", "The remaining notes are on the crystal's structure and ground state.", "The magnetic order is undecided, since the lowest states are too close to rank with confidence.", "A non-collinear magnetic order, of which none was calculated, is likely to be lower."]}, "run_times": {"this_property": ["r²SCAN single point (19 atoms, 5×5×5 k-mesh, spin-polarised): 52 s on 8 vCPUs (Intel Xeon).", "NumPy and SciPy, dipolar sum over the spin density: 12 s on 8 vCPUs (Intel Xeon).", "r²SCAN single point with force-theorem magnetic anisotropy, continued from the converged state (19 atoms, 5×5×5 k-mesh, 10×10×10 k-mesh for the non-self-consistent bands, spin-polarised): 8.2 min on 8 vCPUs (Intel Xeon).", "Together these used 75 vCPU-minutes."]}}